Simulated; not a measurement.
{"formula": "CeFe3(BO3)4", "space_group": "R32", "property": "electric field gradients and quadrupole couplings", "method": {"name": "r²SCAN+U (U = 1 eV on Ce and 2.5 eV on Fe)", "program": "dft", "known_error": "In our tests on 74 crystals, none a known magnet or with a U, 83 quadrupole couplings lay typically 10% from the measured ones, but small ones can be far off, and in four salts with nearly degenerate d orbitals Fe's Mössbauer splittings were mostly 1.6 to 3 times too large."}, "notes": ["The gradients are for atoms at rest. Vzz is the tensor's principal value of largest size. A coupling is the size of eQVzz/h, for the isotope's tabulated quadrupole moment Q (Stone, IAEA, INDC(NDS)-0833, 2021). A site's number counts its element's sites in the structure's order.", "Spin–orbit coupling is left out, which can move the gradients at and beside Ce. In our tests it moved some heavy elements' by next to nothing, and Bi's in Bi₂Se₃ by over half.", "The gradients are those of the magnetic state, whose order, uneven filling of the orbitals or slight distortion can give a site a gradient or an asymmetry that the structure's symmetry forbids. Where it makes a site's atoms differ, the largest is given. An NQR line leaves out the hyperfine field of that order, which would split it.", "The remaining notes are on the crystal's structure and ground state.", "In our tests on oxides, the gap in r²SCAN with a U missed measured ones by 0.5 eV on average, and was about as often too wide as too narrow.", "r²SCAN+U can choose the wrong magnetic order, or give one to a crystal that really has none."], "caution": "Some of these results are doubtful; see the notes after them.", "structure": {"cell": {"a": 9.626, "c": 7.667}, "sites": [["Ce", "3a", 0, 0, 0], ["Fe", "9d", 0.5504, 0, 0], ["B", "3b", 0, 0, 0.5], ["B", "9e", 0.4464, 0, 0.5], ["O", "9e", 0.5897, 0, 0.5], ["O", "9e", 0.8564, 0, 0.5], ["O", "18f", 0.0257, 0.2154, 0.1865]], "relaxed_in": "r²SCAN+U (U = 1 eV on Ce and 2.5 eV on Fe)", "starting_structure": "a calculated one from the Alexandria database"}, "values": {"sites": {"Ce": {"Vzz_1e21_V_per_m2": null}, "Fe": {"Vzz_1e21_V_per_m2": -1.39, "asymmetry": 0.55}, "B1": {"Vzz_1e21_V_per_m2": 2.8, "asymmetry": 0.0, "Vzz_axis": "along c", "isotope": "11B", "quadrupole_coupling_size_MHz": 2.75, "highest_NQR_line_MHz": 1.37}, "B2": {"Vzz_1e21_V_per_m2": 2.72, "asymmetry": 0.05, "Vzz_axis": "at 88° to its shortest bond (to O)", "isotope": "11B", "quadrupole_coupling_size_MHz": 2.67, "highest_NQR_line_MHz": 1.34}, "O1": {"Vzz_1e21_V_per_m2": -5.56, "asymmetry": 0.81, "isotope": "17O", "quadrupole_coupling_size_MHz": 3.44, "highest_NQR_line_MHz": 0.939}, "O2": {"Vzz_1e21_V_per_m2": -7.69, "asymmetry": 0.5, "isotope": "17O", "quadrupole_coupling_size_MHz": 4.76, "highest_NQR_line_MHz": 1.37}, "O3": {"Vzz_1e21_V_per_m2": -6.18, "asymmetry": 0.95, "isotope": "17O", "quadrupole_coupling_size_MHz": 3.82, "highest_NQR_line_MHz": 1.02}}}, "ground_state": {"method": "r²SCAN+U", "program": "dft", "energy_above_hull_meV_per_atom": 11, "magnetic_order": "antiferromagnetic"}, "notes_on_the_results": {"notes": ["In 10²¹ V/m², Vzz comes out as −5.54 (asymmetry 0.00) at Ce. That isn't given as a value, since the f shell may be partly filled, and this calculation can't be relied on for which of its orbitals are filled.", "By Löwdin's projections, B1's p orbital along the axis of Vzz holds 0.51 electrons, and the two across it 0.63 each on average; B2's p orbital along the axis of Vzz holds 0.52 electrons, and the two across it 0.64 each on average. These counts move charge from anions to cations, so they compare only between sites with like neighbours, and to about 0.03 electron. In our tests an imbalance of under 0.2 electron followed the gradient poorly.", "Where the asymmetry is near 1, Vzz's sign and axis say little.", "The remaining notes are on the crystal's structure and ground state.", "The electrons with a U may settle in several states, and this is the lowest that a search found in this cell."]}, "run_times": {"this_property": ["r²SCAN+U single point with electric field gradients (40 atoms, 108 k-points, spin-polarised): 31 s on 16 vCPUs (AMD EPYC).", "r²SCAN+U single point (40 atoms, 108 k-points, spin-polarised): 44 s on 16 vCPUs (AMD EPYC).", "Together these used 20 vCPU-minutes."]}}